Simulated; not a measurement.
{"formula": "YbFe4Al8", "space_group": "I4/mmm", "property": "relaxed structure and formation energy", "method": {"name": "r²SCAN", "program": "dft", "known_error": "On magnetic metals in our tests, it missed measured formation enthalpies by 0.08 eV per atom and volumes by 2% on average."}, "notes": ["A learned potential took the relaxation's first steps, and DFT finished it. No distortion of lower symmetry was looked for, except any that an order of spins or orbitals brings, so the crystal may be unstable against one.", "The values with spin–orbit coupling rest on a further run, with no atom moved and the spins started along c. All the others leave it out.", "The hull is built from a list of measured and predicted phases of these elements, in the same method. Most of those were relaxed by a learned potential and then loosely by DFT, which in a few left the potential's cell as it was.", "In our tests the cohesive energies of 22 transition metals missed by 0.4 eV per atom on average, and a compound carries its elements' errors in proportion.", "The states at the Fermi level are averaged over about 0.1 eV.", "A label such as Al1 counts that element's sites, in the structure's order.", "The formation energy is relative to fcc Yb, ferromagnetic bcc Fe and fcc Al.", "Our list of phases has no other structure of this formula, so none was compared.", "r²SCAN binds trivalent Yb too weakly, by about 0.6 eV for each Yb atom beyond its usual error, and divalent YbCl₂ by 0.4, in our tests against measurement. It also puts Yb's filled 4f levels too high, which narrows the gap of a compound of divalent Yb or closes it. r²SCAN puts the magnetic metals Cr, Fe and Co too low in energy beside many of their compounds, so one that has been made can seem unstable, most of all where that element is among its competing phases. In our tests, the formation energies of CoSb, Co₂P, Zr₂Co, HfCo₂, FeGe, FeSi and Cr₃Si lay about 0.1 to 0.2 eV per atom above measured ones, but those of Pt's alloys with Cr or Fe (CrPt₃, FePt, FePt₃ and Fe₃Pt) lay about as far below.", "r²SCAN can give a metal moments that are too large, or that the real one lacks, and can choose the wrong order."], "values": {"formation_energy_eV_per_atom": -0.351, "energy_above_hull_meV_per_atom": 0, "cohesive_energy_eV_per_atom": 4.15, "band_gap_eV": 0.0, "states_at_fermi_level_per_eV_per_atom": 0.54, "unenhanced_sommerfeld_coefficient_mJ_per_K2_per_mol_of_atoms": 1.27, "density_g_per_cm3": 5.37, "volume_Å3_per_atom": 14.57, "magnetic_order": "ferromagnetic", "kind_of_order_is_decided_in_this_method": true, "net_moment_μB_per_formula_unit": 7.54, "formation_energy_with_spin_orbit_eV_per_atom": -0.357, "band_gap_with_spin_orbit_eV": 0.0, "states_at_fermi_level_with_spin_orbit_per_eV_per_atom": 0.68, "dimensions_of_bonding": 3, "is_polar": false, "nearest_neighbours_Å": {"Fe–Fe": 2.5, "Fe–Al": 2.52, "Yb–Al": 2.95}, "neighbours": {"Yb": "12 Al (4 at 2.95 and 8 at 3.16 Å) and 8 Fe at 3.32 Å", "Fe": "2 Fe at 2.50 Å, 8 Al (4 at 2.52 and 4 at 2.63 Å) and 2 Yb at 3.32 Å [icosahedron]", "Al1": "4 Fe at 2.63 Å, 9 Al (5 at 2.70 to 2.80 and 4 at 3.19 Å) and 1 Yb at 2.95 Å", "Al2": "4 Fe at 2.52 Å, 6 Al (2 at 2.70, 2 at 2.75 and 2 at 2.79 Å) and 2 Yb at 3.16 Å [distorted icosahedron]"}, "lowest_mixture_of_other_formulas": [{"formula": "YbFe3Al9", "space_group": "C2/m", "share_of_atoms": 0.5, "formation_energy_eV_per_atom": -0.318, "structure_is_by_analogy": true}, {"formula": "YbFe5Al7", "space_group": "Imm2", "share_of_atoms": 0.5, "formation_energy_eV_per_atom": -0.323, "structure_is_by_analogy": true}], "energy_above_that_mixture_meV_per_atom": -30}, "structure": {"cell": {"a": 8.706, "c": 4.998}, "sites": [["Yb", "2a", 0, 0, 0], ["Fe", "8f", 0.25, 0.25, 0.25], ["Al", "8i", 0.3394, 0, 0], ["Al", "8j", 0.277, 0.5, 0]], "relaxed_in": "r²SCAN", "before_relaxation": {"source": "a calculated one from the Materials Project", "space_group": "I4/mmm", "cell": {"a": 8.672, "c": 5.031}, "sites": [["Yb", "2a", 0, 0, 0], ["Fe", "8f", 0.25, 0.25, 0.25], ["Al", "8i", 0.3381, 0, 0], ["Al", "8j", 0.2752, 0.5, 0]]}}, "measured": ["The measured magnetic order of its Fe atoms is antiferromagnetic, at low temperature (quoted by Marciniak et al., arXiv:2105.05064, 2021).", "The measured Néel temperature of its Fe atoms is about 140 K (quoted by Marciniak et al., arXiv:2105.05064, 2021).", "A real order can be non-collinear, or repeat over a longer distance than any of the few arrangements that are calculated."], "notes_on_the_results": {"notes": ["The relaxed crystal is itself among the listed phases, one from the Materials Project, and the Materials Project or the COD lists a sample in its space group."]}, "run_times": {"relaxation_and_ground_state": ["r²SCAN single point, 4 runs (13 atoms): from 13 s (256 k-points, light settings) to 77 s (256 k-points, spin-polarised, light settings) on 4 vCPUs (AMD EPYC), summing to 3.0 min.", "r²SCAN single point, 18 runs (spin-polarised): from 23 s (13 atoms, 256 k-points, light settings) to 11 min (26 atoms, 128 k-points, light settings) on 16 vCPUs (AMD EPYC), summing to 36 min.", "r²SCAN relaxation, 5 runs (spin-polarised): from 81 s (13 atoms, 256 k-points, 6 steps) to 16 min (52 atoms, 60 k-points, 5 steps) on 16 vCPUs (AMD EPYC), summing to 26 min.", "r²SCAN single point with band energies (13 atoms, 640 k-points, bands at 140 k-points, spin-polarised): 65 s on 16 vCPUs (AMD EPYC).", "r²SCAN single point with density of states (13 atoms, 6×6×6 k-mesh, 12×12×12 k-mesh for the density of states, spin-polarised): 47 s on 16 vCPUs (AMD EPYC).", "r²SCAN+SOC single point with density of states (13 atoms, 6×6×6 k-mesh, 12×12×12 k-mesh for the density of states): 8.8 min on 16 vCPUs (AMD EPYC).", "Together these used 19 vCPU-hours."]}}